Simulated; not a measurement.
{"material": "amorphous Hf₅₉La₂₄Al₁₇ oxide", "nominal_atomic_percent": {"Al": 6.08, "Hf": 21.11, "La": 8.59, "O": 64.22}, "how_its_cells_were_made": "The learned potential PET-MAD-S 1.6 cooled 6 melts of about 100 atoms (starting temperature 4200 to 4500 K) at 93 to 99 K/ps, with its pressure corrected to DFT's, to 45% of their starting temperature, and then to 300 K in a few ps. VASP, in r²SCAN+rVV10 without spin, then relaxed each glass's atoms and volume at 0 K. Springs kept the hot anions from pairing. So fast a quench leaves more disorder than a real glass has, and the composition may really crystallise or unmix.", "cell": "Number 3 of 6. One cell's values scatter about the glass's.", "atoms_in_the_cell": {"Al": 6, "Hf": 21, "La": 10, "O": 66}, "structure": {"method": "A learned potential's quench, last relaxed in r²SCAN+rVV10 by our DFT code.", "cubic_cell_side_angstrom": 11.021, "positions_angstrom": {"Al": [[4.49, 3.75, 1.39], [0.82, 7.92, 5.36], [3.93, 7.36, 8.08], [5.71, 5.82, 5.7], [9.41, 4.66, 7.31], [3.4, 10.31, 7.25]], "Hf": [[5.83, 6.83, 0.28], [6.13, 3.44, 4.37], [2.91, 5.72, 3.62], [8.37, 1.98, 8.56], [7.61, 10.7, 0.61], [4.46, 2.56, 7.14], [10.58, 4.8, 10.14], [5.19, 1.46, 10.3], [3.08, 9.44, 3.8], [3.61, 9.18, 10.61], [7.91, 9.52, 8.92], [5.05, 1.05, 2.93], [2.2, 2.11, 4.53], [8.33, 7.69, 6.35], [8.76, 7.11, 0.55], [0.83, 3.95, 1.91], [0.49, 7.64, 8.66], [2.21, 0.58, 1.33], [9.67, 2.64, 4.95], [1.63, 1.8, 8.71], [10.37, 0.96, 0.0]], "La": [[3.14, 4.8, 10.02], [9.69, 10.14, 3.23], [1.63, 4.82, 6.76], [9.53, 5.81, 3.67], [10.65, 10.78, 6.86], [6.79, 10.86, 5.82], [8.21, 3.17, 1.48], [6.25, 8.13, 3.33], [6.43, 4.89, 8.63], [0.99, 7.79, 1.35]], "O": [[2.68, 9.58, 1.53], [10.53, 1.34, 8.76], [7.7, 9.55, 2.18], [9.47, 5.21, 0.98], [1.2, 5.27, 0.23], [9.27, 10.4, 10.35], [8.72, 2.92, 6.76], [2.89, 4.25, 2.08], [3.85, 9.09, 8.49], [5.08, 8.59, 0.77], [3.3, 9.49, 5.72], [7.14, 6.59, 4.98], [4.99, 6.78, 6.87], [9.12, 0.66, 5.0], [10.12, 7.43, 5.3], [4.69, 0.5, 7.04], [7.53, 8.5, 10.65], [3.61, 7.6, 3.19], [10.4, 7.03, 10.36], [2.06, 4.05, 4.52], [6.5, 10.87, 9.82], [8.3, 1.84, 10.56], [8.34, 0.14, 7.68], [3.62, 2.09, 9.09], [5.82, 3.32, 2.43], [3.72, 0.06, 10.7], [8.12, 5.86, 7.25], [1.02, 9.08, 4.01], [6.14, 0.91, 1.19], [4.61, 5.54, 1.03], [3.99, 4.39, 7.93], [1.72, 8.42, 10.19], [0.31, 10.75, 1.36], [6.61, 1.48, 4.14], [9.53, 8.57, 8.01], [10.75, 5.78, 8.14], [10.38, 4.48, 5.79], [1.98, 6.62, 5.23], [7.39, 5.91, 10.39], [10.28, 3.55, 3.15], [0.89, 5.87, 2.82], [8.05, 3.8, 4.07], [7.22, 6.66, 1.88], [4.67, 6.76, 9.6], [9.01, 0.86, 1.68], [5.96, 4.09, 6.29], [4.32, 2.32, 4.79], [3.87, 1.96, 1.35], [1.38, 2.1, 2.54], [9.04, 3.96, 8.99], [5.25, 3.46, 10.75], [10.61, 3.05, 0.39], [5.15, 10.19, 3.66], [1.11, 3.76, 9.02], [0.43, 1.63, 5.34], [4.83, 5.25, 4.27], [6.3, 2.36, 8.48], [1.39, 1.3, 10.64], [2.99, 0.46, 3.39], [9.85, 7.83, 2.11], [6.94, 8.79, 7.36], [0.84, 8.66, 6.95], [7.98, 9.11, 4.88], [1.86, 0.04, 7.75], [2.29, 6.63, 8.28], [2.46, 2.48, 6.74]]}}, "density": {"method": "The volume that VASP's r²SCAN+rVV10 gave after the learned potential's quench.", "known_error": "It was 4% from the measured density (root mean square) in 45 oxide glasses and dense films.", "g_per_cm3": 7.88}, "thermal_conductivity": {"method": "Calculated by the harmonic theory of Allen and Feldman, in r²SCAN+rVV10 without spin, by our plane-wave PAW DFT code. That relaxed the cell's atoms again at its volume, to 0.003 eV/Å, and found its force constants by perturbation theory, at 500 eV and Γ. They were interpolated to 4×4×4 wavevectors, with the long-ranged forces of the Born charges. A mode's diffusivity sums its couplings to the others by the heat flux, and we gave that sum's delta function a Gaussian's standard deviation of 1.1 meV, which is four spacings of the lower half of the modes. The modes have Bose–Einstein statistics, and the structure is frozen at every temperature. Anharmonicity, the long free paths of sound waves, any electrons' heat and a film's interfaces are left out.", "known_error": "It usually reads low, and it failed its check on films. For about 55 bulk oxide glasses at room temperature, it gave a median 0.8 of the measured value, and 0.65 to 1.1 for eight in ten. About a quarter of those were measured as diffusivities, which we multiplied by our own heat capacities. For 19 oxide and nitride films the median was 0.8 too, but that range was 0.5 to 1.6, and it predicted the changes between one laboratory's films no better than assuming none. In–Zn and In–Ga–Zn oxides read 0.45 to 0.75, and no oxide of Hf or Zr could be checked. Other temperatures are nearly unchecked, and the cold values can be much lower still, as Si₃N₄'s was at 100 K.", "at_300_k_w_per_m_k": 0.827, "along_x_y_and_z_at_300_k_w_per_m_k": [0.821, 0.82, 0.84], "by_temperature_w_per_m_k": {"100 K": 0.407, "150 K": 0.564, "200 K": 0.682, "250 K": 0.767, "300 K": 0.827, "400 K": 0.902, "500 K": 0.943, "600 K": 0.968}}, "dielectric_response": {"method": "Perturbation theory in r²SCAN+rVV10 by our DFT code, on a shifted 2×2×2 mesh, with the ions' part from the harmonic modes at Γ. One soft mode can dominate that part in a cell.", "known_error": "These weren't themselves checked against measurements. In 356 oxide cells both constants were a median 2% above those of a method in VASP, whose static constant erred by about 25% against measured oxides. That one was 1.6 to 1.8 times too high for five of nine films with much La or Zr, and only 0.4 to 0.6 of the four highest measured constants, those of Nb₂O₅, SrTa₂O₆, LaLuO₃ and a bismuth borate.", "electronic_dielectric_constant": 4.19, "static_dielectric_constant": 20.6, "mean_born_charges_e": {"Al": 2.97, "Hf": 4.9, "La": 4.18, "O": -2.46}}, "run_times": ["r²SCAN+rVV10 relaxation, perturbation theory with a field and Allen–Feldman sums in our DFT code (103 atoms): 748 s on 16 vCPUs (AMD EPYC)."]}